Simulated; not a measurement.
{"formula": "Cs3GeF7", "space_group": "P4/mbm", "property": "electric field gradients and quadrupole couplings", "method": {"name": "r²SCAN", "program": "dft", "known_error": "In our tests on 74 crystals, 83 quadrupole couplings of various elements lay typically 10% from the measured ones, and within 25% four times in five, though small ones can be far off."}, "notes": ["The gradients are for atoms at rest. Vzz is the tensor's principal value of largest size. A coupling is the size of eQVzz/h, for the isotope's tabulated quadrupole moment Q (Stone, IAEA, INDC(NDS)-0833, 2021). A site's number counts its element's sites in the structure's order.", "The remaining notes are on the crystal's structure and ground state.", "The gap of a halide in r²SCAN is typically 25 to 35% too narrow, by our tests."], "caution": "Some of these results are doubtful; see the notes after them.", "structure": {"cell": {"a": 8.349, "c": 6.26}, "sites": [["Cs", "2a", 0, 0, 0], ["Cs", "4h", 0.1924, 0.6924, 0.5], ["Ge", "2d", 0, 0.5, 0], ["F", "2b", 0, 0, 0.5], ["F", "4g", 0.1527, 0.6527, 0], ["F", "8k", 0.3924, 0.8924, 0.2054]], "relaxed_in": "r²SCAN", "starting_structure": "a measured one from the Crystallography Open Database"}, "values": {"sites": {"Cs1": {"Vzz_1e21_V_per_m2": -2.36, "asymmetry": 0.0, "Vzz_axis": "along c (towards a neighbouring F)", "isotope": "133Cs", "quadrupole_coupling_size_MHz": 0.196, "highest_NQR_line_MHz": 0.042}, "Cs2": {"Vzz_1e21_V_per_m2": -2.48, "asymmetry": 0.96, "Vzz_axis": "at right angles to c", "isotope": "133Cs", "quadrupole_coupling_size_MHz": 0.206, "highest_NQR_line_MHz": 0.04}, "Ge": {"Vzz_1e21_V_per_m2": 0.58, "asymmetry": 0.94, "isotope": "73Ge", "quadrupole_coupling_size_MHz": 2.73, "highest_NQR_line_MHz": 0.421}, "F1": {"Vzz_1e21_V_per_m2": 0.52, "asymmetry": 0.0}, "F2": {"Vzz_1e21_V_per_m2": 12.7, "asymmetry": 0.01}, "F3": {"Vzz_1e21_V_per_m2": 13.0, "asymmetry": 0.05}}}, "ground_state": {"method": "r²SCAN", "program": "dft", "energy_above_hull_meV_per_atom": 0, "magnetic_order": "none"}, "notes_on_the_results": {"notes": ["Where the asymmetry is near 1, Vzz's sign and axis say little."]}, "run_times": {"this_property": ["r²SCAN single point with electric field gradients (22 atoms, 96 k-points): 18 s on 4 vCPUs (AMD EPYC)."]}}